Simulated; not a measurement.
{"formula": "Ba2Pd6PtP", "space_group": "C2/m", "property": "plasma frequency and Fermi velocity", "method": {"name": "r²SCAN", "program": "The DFT code and BoltzTraP2 26.3.1", "known_error": "In our tests on 28 metals, its plasma frequencies missed the measured ones by 13% in the median and were mostly too high, most of all in the magnets Fe and FeSn, at 1.7 and 2.6 times the measured."}, "notes": ["BoltzTraP2 interpolated the bands from 694 irreducible k-points. The sums over the Fermi surface are at 300 K, without spin–orbit coupling. The plasma frequency is Drude's, unscreened. All electrons are taken to have one mean free path λ, which isn't calculated. Correlations that make electrons heavier are left out."], "values": {"plasma_frequency_eV": 2.57, "rms_fermi_velocity_1e5_m_per_s": 3.59, "resistivity_times_mean_free_path_1e-16_ohm_m2": 28.1, "lowest_plasma_frequency_eV": 2.32, "highest_plasma_frequency_eV": 2.94, "resistivity_times_mean_free_path_along_best_axis_1e-16_ohm_m2": 21.5, "resistivity_times_mean_free_path_along_worst_axis_1e-16_ohm_m2": 35.6}, "structure": {"cell": {"a": 11.535, "b": 5.62, "c": 8.186, "beta": 126.81}, "sites": [["Ba", "4i", 0.2783, 0, 0.8309], ["Pd", "4i", 0.2543, 0, 0.3768], ["Pd", "8j", 0.0241, 0.2441, 0.3031], ["Pt", "2a", 0, 0, 0], ["P", "2d", 0, 0.5, 0.5]], "relaxed_in": "r²SCAN", "starting_structure": "a calculated one from the Alexandria database"}, "ground_state": {"method": "r²SCAN", "program": "dft", "energy_above_hull_meV_per_atom": 41, "magnetic_order": "none"}, "notes_on_the_results": {"notes": ["The plasma frequency is 2.94 eV at 11° from the normal to the ab plane, 2.42 at 11° from a and 2.32 along b, with a root mean square of 2.57. On their own k-mesh, these sums have 0.42 states per eV and atom at the Fermi level.", "The resistivity times λ is 21.5 × 10⁻¹⁶ Ω m² at 8° from the normal to the ab plane, 31.1 at 8° from a and 35.6 along b, with a harmonic mean of 28.1."]}, "run_times": {"this_property": ["r²SCAN single point with band energies, 5 runs (10 atoms, 240 k-points): from 12 s (bands at 112 k-points) to 26 s (bands at 320 k-points) on 16 vCPUs (AMD EPYC), summing to 1.8 min.", "BoltzTraP2, band interpolation and Boltzmann transport, 3 runs (10 atoms, 4 bands): from 3 s (112 irreducible k-points) to 3 s (694 irreducible k-points) on 4 vCPUs (AMD EPYC), summing to 9 s.", "Together these used 30 vCPU-minutes."]}}